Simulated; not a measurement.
{"material": "amorphous La₄₂Zr₃₉Hf₁₉ oxide", "family": "amorphous high-κ oxides", "design": {"base": "La", "second": "Hf", "second_percent": 19, "third": "Zr", "third_percent": 39, "fourth": null, "fourth_percent": 0, "nitrogen": 0}, "nominal_atomic_percent": {"Hf": 6.81, "La": 15.05, "O": 64.16, "Zr": 13.98}, "method": "One cell of this glass, which learned potentials quenched from the melt and DFT then relaxed. One cell's values scatter about the glass's. Springs kept the hot anions from pairing. So fast a quench leaves more disorder than a real glass has, and the composition may really crystallise or unmix. VASP then calculated the cells in r²SCAN+rVV10 at one k-point, without spin. A cell counts as relaxed if no force is over 0.15 eV/Å. A learned potential proposes how the ions follow a strain or a field, and directions in which it slides are pinned. That can leave one cell's modulus a fifth too high. The moduli are Voigt's averages, an upper bound. Neighbours are counted within 1.32 times the cation's usual distance to its three nearest anions, and their means are over the cations. The mean bond length averages each kind of bond's median. The formation energy is from the elements' crystals and molecules, whose runs had their own cutoff and k-meshes, with no correction. The electrons' responses are plain r²SCAN's. The spectrum is of independent electrons on a finer mesh, with the empty bands raised by HSE06's shift. Tauc's line is fitted where α is 30,000 to 200,000 per cm, and no gap is given where it ends well below the cells' lowest transitions. The index is at 633 nm, from ε∞ in a finite field, with that spectrum's dispersion.", "check_against_measurements": {"summary": "Against measurements on dense films and bulk glasses of oxides and oxynitrides, this method's mean error, and its root-mean-square error in a change, were: density 1% low and 5% (45 cases); Young's modulus 18% low and 21% (29 cases); index 1% high and 3% (34 cases); dielectric constant κ 3% low and 37% (76 cases); Tauc gap 13% low and 23% (31 cases, and 1 with no value). Over amorphous materials of all sorts, they were 1% high and 2% for 50 bond lengths, and 1% high and 13% for 53 coordination numbers. No formation energy or thermal conductivity was compared.", "properties": {"density": {"bar": "met", "least_change_taken_as_resolved": "12%"}, "Young's modulus": {"bar": "missed, with an error in a change of 21% (23% among films), against a bar of 11% and 64% for predicting no change", "least_change_taken_as_resolved": "26%"}, "refractive index": {"bar": "missed, with an error in a change of 4.1% among films, against a bar of 3.5% and 19% for predicting no change", "least_change_taken_as_resolved": "7%"}, "dielectric constant κ": {"bar": "missed, with an error in a change of 37% (45% among films), against a bar of 15% and 90% for predicting no change", "least_change_taken_as_resolved": "57%"}, "Tauc gap": {"bar": "missed, with an error in a change of 23%, against a bar of 9% and 39% for predicting no change", "least_change_taken_as_resolved": "26%"}, "mean bond length": {"bar": "missed, with an error in a change of 2.7% among films, against a bar of 2% and 22% for predicting no change", "least_change_taken_as_resolved": "4%"}, "mean coordination number": {"bar": "missed, with an error in a change of 13% (15% among films), against a bar of 10% and 69% for predicting no change", "least_change_taken_as_resolved": "17%"}}}, "known_limit": "In the comparison with measurements, five of nine films with much La or Zr had a calculated κ of 1.6 to 1.8 times the measured one, though two of LaLuO₃ had a third too little. So a rise in κ that comes from adding either may not be real.", "atoms_in_the_cell": {"Hf": 7, "La": 14, "O": 63, "Zr": 14}, "density_g_per_cm3": 6.341, "youngs_modulus_gpa": 87.189, "mean_coordination": 6.514, "mean_bond_length_angstrom": 2.273, "formation_energy_ev_per_atom": -3.703, "static_dielectric_constant": 24.395, "refractive_index": 2.073, "tauc_gap_ev": 5.237, "bulk_modulus_gpa": 87.666, "shear_modulus_gpa": 32.674, "electronic_dielectric_constant": 4.165, "hse06_gap_between_levels_at_gamma_ev": 5.206, "failures": [], "structure_from_the_learned_potential": {"cubic_cell_side_angstrom": 11.324, "positions_angstrom": {"Hf": [[8.542, 0.696, 5.284], [9.967, 7.128, 1.066], [8.485, 8.764, 7.38], [1.909, 7.899, 6.555], [3.636, 5.916, 9.195], [3.092, 0.364, 8.432], [6.863, 6.898, 5.04]], "La": [[5.681, 1.72, 4.021], [0.55, 3.226, 7.995], [3.564, 4.478, 5.865], [0.077, 10.721, 7.258], [8.343, 4.285, 3.001], [0.511, 9.95, 2.868], [5.415, 0.496, 11.16], [6.054, 6.993, 0.415], [10.493, 6.794, 4.798], [2.872, 10.95, 5.174], [4.948, 9.065, 7.782], [7.848, 3.621, 10.878], [2.235, 9.329, 10.605], [7.848, 9.325, 2.967]], "O": [[4.187, 5.011, 10.999], [10.274, 1.244, 8.6], [7.668, 1.714, 7.058], [7.27, 9.964, 8.533], [6.979, 11.109, 4.611], [4.362, 11.268, 7.001], [4.149, 3.478, 3.634], [5.026, 6.041, 4.96], [1.384, 3.59, 5.658], [9.351, 5.091, 0.928], [7.465, 5.239, 6.102], [6.605, 7.64, 6.962], [8.227, 6.448, 3.649], [8.654, 6.859, 8.233], [3.736, 8.712, 5.717], [9.013, 0.207, 10.628], [3.302, 10.912, 0.789], [8.089, 7.872, 1.092], [1.105, 2.484, 10.518], [9.985, 2.553, 0.04], [0.751, 9.236, 5.402], [11.179, 4.919, 10.015], [0.371, 6.727, 7.159], [1.234, 11.217, 9.581], [8.597, 8.264, 5.416], [4.272, 0.064, 3.488], [4.369, 2.506, 0.695], [1.135, 8.354, 1.148], [9.06, 10.764, 6.822], [2.261, 9.514, 7.848], [6.167, 10.247, 1.431], [11.07, 0.096, 1.072], [10.333, 8.802, 8.122], [7.915, 2.551, 4.606], [5.306, 7.126, 9.332], [10.231, 1.998, 5.95], [4.207, 10.414, 9.641], [3.293, 6.695, 7.418], [0.297, 5.899, 1.652], [2.084, 6.66, 4.887], [10.51, 7.536, 10.577], [0.984, 0.819, 4.164], [5.04, 2.608, 6.157], [10.212, 8.268, 2.835], [2.087, 4.277, 0.888], [2.782, 9.116, 3.303], [10.545, 2.832, 2.58], [1.765, 1.093, 7.133], [4.103, 1.948, 9.228], [6.803, 1.594, 9.565], [7.52, 3.887, 8.342], [5.802, 8.184, 3.598], [9.967, 4.475, 4.798], [5.084, 4.618, 8.079], [3.554, 6.11, 2.411], [2.24, 6.903, 10.277], [10.074, 4.542, 7.629], [7.253, 5.675, 10.258], [6.252, 4.775, 1.648], [7.682, 2.107, 1.588], [3.922, 8.162, 0.801], [9.441, 0.09, 3.457], [2.541, 4.211, 8.856]], "Zr": [[4.268, 9.843, 2.075], [0.138, 2.592, 4.505], [11.305, 4.129, 0.486], [8.295, 0.415, 8.744], [8.739, 3.681, 6.456], [9.493, 1.285, 1.769], [3.012, 3.226, 10.614], [5.856, 2.662, 7.944], [11.024, 0.879, 10.495], [4.336, 4.261, 1.853], [6.803, 5.89, 8.305], [10.539, 6.565, 8.82], [3.78, 7.443, 4.083], [2.156, 6.622, 0.993]]}}, "structure_relaxed_by_dft": {"cubic_cell_side_angstrom": 11.279, "positions_angstrom": {"Hf": [[8.501, 0.692, 5.271], [9.999, 7.147, 1.068], [8.454, 8.714, 7.35], [1.905, 7.901, 6.545], [3.62, 5.891, 9.149], [3.072, 0.351, 8.428], [6.831, 6.873, 5.011]], "La": [[5.734, 1.747, 3.807], [0.537, 3.214, 7.944], [3.565, 4.429, 5.831], [0.07, 10.703, 7.198], [8.336, 4.294, 2.97], [0.511, 9.951, 2.891], [5.4, 0.491, 11.125], [6.064, 6.973, 0.446], [10.517, 6.736, 4.785], [2.935, 10.961, 5.17], [4.932, 9.027, 7.784], [7.77, 3.581, 10.837], [2.201, 9.3, 10.606], [7.859, 9.253, 2.976]], "O": [[4.132, 5.007, 10.973], [10.216, 1.227, 8.576], [7.644, 1.68, 7.033], [7.241, 9.904, 8.519], [6.956, 11.079, 4.545], [4.402, 11.262, 7.035], [4.099, 3.45, 3.621], [4.987, 6.03, 4.935], [1.371, 3.608, 5.628], [9.325, 5.097, 0.91], [7.436, 5.22, 6.047], [6.577, 7.61, 6.93], [8.166, 6.453, 3.587], [8.62, 6.824, 8.222], [3.727, 8.697, 5.702], [8.951, 0.205, 10.635], [3.287, 10.858, 0.822], [8.103, 7.86, 1.069], [1.088, 2.464, 10.496], [9.899, 2.54, 0.036], [0.753, 9.235, 5.393], [11.15, 4.906, 9.984], [0.38, 6.691, 7.106], [1.22, 11.172, 9.542], [8.554, 8.222, 5.385], [4.296, 0.086, 3.453], [4.364, 2.497, 0.706], [1.052, 8.269, 1.15], [9.004, 10.7, 6.787], [2.27, 9.51, 7.825], [6.166, 10.2, 1.415], [11.023, 0.072, 1.063], [10.315, 8.76, 8.063], [7.898, 2.547, 4.591], [5.287, 7.091, 9.309], [10.204, 1.974, 5.927], [4.189, 10.361, 9.643], [3.291, 6.681, 7.377], [0.29, 5.848, 1.705], [2.025, 6.675, 4.853], [10.486, 7.547, 10.515], [1.012, 0.825, 4.159], [5.068, 2.576, 6.06], [10.182, 8.255, 2.855], [2.067, 4.25, 0.91], [2.764, 9.113, 3.3], [10.491, 2.804, 2.539], [1.78, 1.122, 7.115], [4.086, 1.935, 9.219], [6.774, 1.585, 9.529], [7.474, 3.852, 8.282], [5.741, 8.165, 3.538], [9.953, 4.449, 4.756], [5.05, 4.575, 8.04], [3.514, 6.086, 2.418], [2.207, 6.894, 10.203], [10.017, 4.536, 7.587], [7.214, 5.635, 10.223], [6.223, 4.75, 1.664], [7.583, 2.051, 1.616], [3.874, 8.109, 0.819], [9.433, 0.074, 3.448], [2.53, 4.178, 8.814]], "Zr": [[4.287, 9.786, 2.089], [0.143, 2.598, 4.468], [11.231, 4.101, 0.508], [8.257, 0.397, 8.726], [8.68, 3.651, 6.437], [9.423, 1.239, 1.738], [2.989, 3.206, 10.579], [5.804, 2.605, 7.873], [10.979, 0.873, 10.457], [4.29, 4.256, 1.855], [6.775, 5.857, 8.267], [10.52, 6.543, 8.786], [3.742, 7.421, 4.065], [2.136, 6.567, 0.971]]}}, "run_times": ["melt and quench on the learned potential PET-MAD-S 1.6 (with VASP's single points, to correct its pressure), 6 runs (98 to 103 atoms): 4,876 to 12,892 s each on 4 vCPUs (AMD EPYC, Intel Xeon).", "r²SCAN+rVV10 relaxation in VASP, 6 runs (98 to 103 atoms): 380 to 9,905 s each on 16 vCPUs (AMD EPYC, Intel Xeon).", "r²SCAN response to a field in VASP, 4 runs (98 to 103 atoms): 3,313 to 6,340 s each on 16 vCPUs (AMD EPYC).", "r²SCAN+rVV10 force constants in VASP, 4 runs (98 to 103 atoms): 994 to 3,638 s each on 16 vCPUs (AMD EPYC, Intel Xeon).", "r²SCAN+rVV10 elastic constants in VASP, 6 runs (98 to 103 atoms): 1,100 to 2,341 s each on 16 vCPUs (AMD EPYC, Intel Xeon).", "HSE06 levels in VASP, 4 runs (98 to 103 atoms): 340 to 628 s each on 16 vCPUs (AMD EPYC, Intel Xeon).", "r²SCAN optical spectrum in VASP, 4 runs (98 to 103 atoms): 1,002 to 1,281 s each on 16 vCPUs (AMD EPYC, Intel Xeon)."]}